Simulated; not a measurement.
{"formula": "CaBiO(CO3)F", "space_group": "Pcca", "property": "point defect", "of": {"defect": "O vacancy", "site": ["O", "4d", 0.25, 0, 0.0027]}, "method": {"name": "HSE06 supercell at one k-point, with the atoms held where r²SCAN left them after a search in PBEsol, and corrected for its size", "program": "VASP 6.6.1, with our DFT code for the band gap and the permittivities, and pydefect 0.10.1 for the correction", "known_error": "Seven anion vacancies' levels were 0.5 eV from measured ones on average."}, "notes": ["In such a compound of Bi, HSE06's gap may be too wide as well as too narrow, and the levels' depths err with it.", "The remaining notes are on the crystal's structure and ground state.", "With spin–orbit coupling a gap in r²SCAN is usually too narrow, so it needn't be nearer the real one than the gap without."], "caution": "Some of these results are doubtful; see the notes after them.", "values": {"host_band_gap_eV": 4.04, "stable_charges": [2, 0], "further_charges_may_be_stable": true, "transition_levels": [{"charges": "+2/0", "above_valence_band_eV": 2.88, "below_conduction_band_eV": 1.16}]}, "structure": {"cell": {"a": 5.354, "b": 13.591, "c": 5.359}, "sites": [["Ca", "4c", 0, 0.4006, 0.25], ["Bi", "4c", 0, 0.0945, 0.25], ["C", "4c", 0, 0.7439, 0.25], ["O", "4c", 0, 0.8406, 0.25], ["O", "4d", 0.25, 0, 0.0027], ["O", "8f", 0.1482, 0.3007, 0.8973], ["F", "4e", 0.25, 0.5, 0.0125]], "relaxed_in": "r²SCAN", "starting_structure": "a measured one from the Crystallography Open Database"}, "ground_state": {"method": "r²SCAN", "program": "our DFT code", "energy_above_hull_meV_per_atom": 0, "magnetic_order": "none"}, "notes_on_the_results": {"notes": ["The perfect crystal gains by a distortion that a defect or a carrier set off in another calculation, so it is probably unstable at 0 K, and these numbers are for the undistorted form.", "Charges from +2 to 0 were calculated, in a supercell of 128 atoms whose images lie 10.7 Å apart. There, at one mean-value k-point, away from Γ, VASP relaxed eight defect structures with PBEsol, and then, with r²SCAN, the best at each charge that the defect held. A relaxation stops, often at its first step in the second functional, once it is predicted to gain under 4 meV more in the first or 8 meV in the second, and that gain is counted. One that runs out of steps may have up to 50 meV left. The size correction (after Kumagai and Oba) uses a static permittivity taken as 11 to over 200 by axis. In our DFT code's perturbation theory with r²SCAN a polar vibration is imaginary, at 50i cm⁻¹, so the crystal has no static permittivity of its own, and that vibration is taken as real and very soft. Of three sites it is on the one that is lowest at a charge of +2, by 0.96 and 1.04 eV in PBEsol. Its other charges were started only there, and on another site its levels may differ.", "VASP then ran HSE06 on three of the defect's structures and on the perfect cell, with the atoms held. Those are the states that were stable in r²SCAN or might become so, and the hybrid hasn't tested any other charge. The valence-band top is the perfect cell's highest level, moved by r²SCAN's step from its k-point to the true top, and the gap of 4.0 eV is HSE06's by our DFT code. These values leave out spin–orbit coupling, which narrows the ground state's gap by 0.42 eV.", "As the Fermi level rises through the gap, the defect's charge goes from +2 to 0. (+2/0) lies 2.88 eV above the valence-band top and 1.16 eV below the conduction-band bottom. It takes more than one electron at once (negative U), and there the charge +1 lies 0.46 eV higher. No negative state was found to be stable in the gap.", "Counting from the valence-band top, the study from r²SCAN's energies, in the same gap, has (+2/0) at 2.93 eV.", "At a charge of +2, its 4 nearest Bi (at first 2.29 Å away) move about 0.3 Å outwards, and its 4 nearest O (at first 2.68 Å away) move about 0.15 Å inwards. At a charge of 0, its 4 nearest Bi (at first 2.29 Å away) move by up to 0.3 Å outwards and 0.4 Å inwards, and its 4 nearest O (at first 2.68 Å away) move by under 0.05 Å on average.", "No run was made at a negative charge, since the search stops where PBEsol shows no level of the defect's own for more electrons, so such a state isn't ruled out. Not every starting structure settled in the search for a distortion that traps an electron at a charge of +2, so a lower state at a charge of +1 may have been missed.", "The remaining notes are on the crystal's structure and ground state.", "Without spin–orbit coupling, a wide gap in r²SCAN of an oxide of Bi is typically within about 10% of the measured edge of absorption."]}, "run_times": {"this_property": ["Our DFT code, r²SCAN single point (32 atoms, 36 k-points): 18 s on 4 vCPUs (AMD EPYC).", "Our DFT code, r²SCAN single point (32 atoms, 100 k-points): 11 s on 16 vCPUs (AMD EPYC).", "Our DFT code, HSE06 single point with band energies (32 atoms, 36 k-points, bands at 1 k-point): 4.5 min on 16 vCPUs (AMD EPYC).", "Our DFT code, r²SCAN single point with band energies (32 atoms, 64 k-points, bands at 4 k-points): 11 s on 16 vCPUs (AMD EPYC).", "Our DFT code, r²SCAN DFPT Γ-point phonons, permittivity and Born charges with their ground state (32 atoms, 36 k-points, further k-points of its own for the field's response): 2.8 min on 16 vCPUs (AMD EPYC).", "pydefect, finite-size charge corrections, 16 runs: 4 to 44 s each on 4 vCPUs (AMD EPYC), summing to 3.0 min.", "Its runs, timed or not, include those on the perfect crystal, and the semilocal search for the defect's structures."]}}